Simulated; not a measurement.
{"formula": "Sr3Pd4P4", "space_group": "Pmmm", "property": "relaxed structure and formation energy", "method": {"name": "r²SCAN", "program": "dft", "known_error": "On compounds other than oxides and halides in our tests, it missed measured formation enthalpies by 0.06 eV per atom and volumes by 1.6% on average. Its competing phases and elements may have used one too. Put on one zero, their energies agreed within 0.13 meV per atom in nine of ten, but about one magnetic run in fifty ended in another state."}, "notes": ["A learned potential took the relaxation's first steps, and DFT finished it. No distortion of lower symmetry was looked for, except any that an order of spins or orbitals brings, so the crystal may be unstable against one.", "The hull is built from a list of measured and predicted phases of these elements, in the same method. Most of those were relaxed by a learned potential and then loosely by DFT, which in a few left the potential's cell as it was.", "In our tests the cohesive energies of 22 transition metals missed by 0.4 eV per atom on average, and a compound carries its elements' errors in proportion.", "The states at the Fermi level are averaged over about 0.1 eV.", "A label such as Sr1 counts that element's sites, in the structure's order.", "Our list of phases has no other structure of this formula, so none was compared."], "values": {"formation_energy_eV_per_atom": -1.044, "energy_above_hull_meV_per_atom": 0, "cohesive_energy_eV_per_atom": 4.26, "band_gap_eV": 0.0, "states_at_fermi_level_per_eV_per_atom": 0.26, "unenhanced_sommerfeld_coefficient_mJ_per_K2_per_mol_of_atoms": 0.61, "density_g_per_cm3": 6.19, "volume_Å3_per_atom": 19.8, "magnetic_order": "none", "dimensions_of_bonding": 3, "is_polar": false, "nearest_neighbours_Å": {"P–P": 2.29, "Pd–P": 2.4, "Sr–Pd": 3.16, "Sr–P": 3.19}, "neighbours": {"Sr1": "4 Pd at 3.16 Å and 8 P at 3.19 Å", "Sr2": "6 P (4 at 3.19 and 2 at 3.27 Å) and 8 Pd (6 at 3.25 and 2 at 3.29 Å) [SrP₆ trigonal prism]", "Pd1": "4 P at 2.54 Å, 4 Pd at 2.98 Å and 4 Sr at 3.25 Å", "Pd2": "4 P at 2.50 Å and 4 Pd at 2.98 Å", "Pd3": "3 P (2 at 2.40 and 1 at 2.41 Å) and 6 Sr (2 at 3.16 and 4 at 3.25 Å) [PdP₃ trigonal plane]", "P1": "5 Pd (1 at 2.41, 2 at 2.50 and 2 at 2.54 Å) and 4 Sr at 3.19 Å", "P2": "1 P at 2.29 Å, 2 Pd at 2.40 Å and 6 Sr (4 at 3.19 and 2 at 3.27 Å)"}, "lowest_mixture_of_other_formulas": [{"formula": "Sr4Pd5P5", "space_group": "Cmcm", "share_of_atoms": 0.636, "formation_energy_eV_per_atom": -1.061, "structure_is_from": "the Materials Project"}, {"formula": "Sr2Pd3P3", "space_group": "Immm", "share_of_atoms": 0.364, "formation_energy_eV_per_atom": -1.006, "structure_is_from": "the Materials Project"}], "energy_above_that_mixture_meV_per_atom": -3}, "structure": {"cell": {"a": 4.167, "b": 4.27, "c": 12.244}, "sites": [["Sr", "1a", 0, 0, 0], ["Sr", "2s", 0.5, 0, 0.2958], ["Pd", "1c", 0, 0, 0.5], ["Pd", "1h", 0.5, 0.5, 0.5], ["Pd", "2r", 0, 0.5, 0.1902], ["P", "2r", 0, 0.5, 0.3872], ["P", "2t", 0.5, 0.5, 0.0935]], "relaxed_in": "r²SCAN", "before_relaxation": {"source": "a calculated one from the Open Quantum Materials Database", "space_group": "Pmmm", "cell": {"a": 4.194, "b": 4.296, "c": 12.274}, "sites": [["Sr", "1a", 0, 0, 0], ["Sr", "2s", 0.5, 0, 0.2971], ["Pd", "1c", 0, 0, 0.5], ["Pd", "1h", 0.5, 0.5, 0.5], ["Pd", "2r", 0, 0.5, 0.1899], ["P", "2r", 0, 0.5, 0.3872], ["P", "2t", 0.5, 0.5, 0.0935]]}}, "notes_on_the_results": {"notes": ["The formation energy is relative to fcc Sr (ferromagnetic in r²SCAN, unlike the real metal; the moments lower it by about 8 meV per atom), fcc Pd (ferromagnetic in r²SCAN, unlike the real metal; the moments lower it by about 10 meV per atom) and black P (measured enthalpies usually start from red P or else from white P, which lies higher).", "The relaxed crystal is itself among the listed phases, one from OQMD.", "No lower state came from starting with parallel spins.", "Its electrons could fill whole bands, but these overlap the next by at least 1.64 eV."]}, "run_times": {"relaxation_and_ground_state": ["The learned potential PET-MAD, first guess at the structure, which DFT may not use (11 atoms): 14 s on 4 vCPUs (AMD EPYC).", "r²SCAN single point, 5 runs (11 atoms): from 11 s (50 k-points, spin-polarised) to 38 s (432 k-points) on 4 vCPUs (AMD EPYC), summing to 2.0 min.", "r²SCAN relaxation (11 atoms, 196 k-points, 5 steps): 12 s on 16 vCPUs (AMD EPYC).", "r²SCAN single point with band energies (11 atoms, 196 k-points, bands at 207 k-points): 12 s on 16 vCPUs (AMD EPYC).", "Together these used 15 vCPU-minutes."]}}